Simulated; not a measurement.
{"formula": "LaMgAuGa", "space_group": "F-43m", "property": "optical response and colour of a metal", "method": {"name": "r²SCAN", "program": "dft", "known_error": "In our tests on 21 metals, its reflectance near 633 nm missed the measured one by 4 percentage points in the median, but by 19 to 28 in copper, TiN and AuAl₂, and in an earlier test by 38 in VN."}, "notes": ["The spectrum is that of independent particles, without local fields or spin–orbit coupling. The free electrons' damping isn't calculated, but taken as 0.1 eV. The transitions between bands are smeared by 0.1 eV, and their lifetimes, which would smooth peaks and dips, are left out.", "A reflectance is a flat surface's at normal incidence, and the colour is that of its mirror reflection in daylight. They and ε are means over polarisations. The film is free-standing and has that mean ε, and the sunlight is AM1.5G. The sphere is far smaller than the wavelength, and a value for a range is a mean over photon energy. The dip is the lowest clear local minimum from 390 to 750 nm, and its place is only rough.", "r²SCAN puts the filled d bands of Au too high, so any transitions from them begin too low, in a true metal by some tenths of an eV. r²SCAN misplaces the f levels of La, so the transitions from or to them are unreliable.", "The lowest plasmon is taken as the first energy at which ε₁ rises through zero with an ε₂ under 2, or under 5 if that zero is sharp. The strongest peak of energy loss can lie far higher. Over 8 eV ε₁ often grazes zero, so the plasmon can be many eV wide, and another zero could have counted. Its energy hasn't been tested against measurement."], "structure": {"cell": {"a": 7.142}, "sites": [["La", "4a", 0, 0, 0], ["Mg", "4b", 0.5, 0.5, 0.5], ["Au", "4c", 0.25, 0.25, 0.25], ["Ga", "4d", 0.75, 0.75, 0.75]], "relaxed_in": "r²SCAN", "starting_structure": "a calculated one from the Alexandria database"}, "values": {"unscreened_plasma_energy_of_free_electrons_eV": 5.34, "lowest_plasmon_eV": 12.59, "interband_onset_eV": null, "reflectance_percent": {"450 nm": 49, "550 nm": 62, "633 nm": 68, "650 nm": 69}, "permittivity_at_633_nm": {"ε1": -12, "ε2": 15}, "dip_in_reflectance": {"wavelength_nm": 440, "reflectance_percent": 49}, "interband_ε2": {"0.5 eV": 17, "0.75 eV": 24, "1 eV": 36, "1.25 eV": 48, "1.5 eV": 33, "2 eV": 14, "3 eV": 12, "5 eV": 5.9}, "plasmonic_quality_−ε1/ε2_at_633_nm": 0.79, "colour_CIELAB": {"L*": 83, "a*": 1, "b*": 10, "C*": 11}, "sunlight_absorbed_by_an_opaque_piece_percent": 35, "daylight_through_a_10_nm_film_percent": 31, "absorption_of_a_small_sphere_in_water_um2_per_um3": {"400 to 700 nm": 20, "700 to 1350 nm": 3.7}, "mean_interband_ε2_from_800_to_2500_nm": 34}, "ground_state": {"method": "r²SCAN", "program": "dft", "energy_above_hull_meV_per_atom": 118, "magnetic_order": "none"}, "notes_on_the_results": {"notes": ["The mean ε₁ first rises through zero at 0.87 eV, but with an ε₂ of 32 that is too damped to count as a plasmon. The lowest zero that is sharp, or has little loss, is the plasmon at 12.59 eV.", "Up to 8 eV, the mean ε₂ of the transitions between bands has local peaks of 49 at 1.3 eV and 6.7 at 4.3 eV. It is already over 1 at 0.3 eV, the lowest energy that is looked at, so no onset is given. A clear window, in which it stays under 1 just above the plasmon, is looked for only where the plasmon lies under 5 eV.", "Between 0.5 and 5 eV, a small sphere of it in water absorbs with its most prominent peak at 3.74 eV, where its cross-section for each volume is 80 μm² per μm³ and ε is −2.7 + 4.9i. The sphere's plasmon needs ε₁ near −3.5 and a small ε₂."]}, "run_times": {"this_property": ["r²SCAN single point with independent-particle optics (4 atoms, 9×9×9 k-mesh, 66 bands, k·p interpolation between the k-points): 47 s on 4 vCPUs (Intel Xeon)."]}}